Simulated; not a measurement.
{"formula": "VBO3", "space_group": "R-3c", "property": "band gap and magnetic moments under pressure", "method": {"name": "r²SCAN+U (U = 1 eV on V), from cells of slightly less and more volume with the shape and atoms relaxed, at 0 K", "program": "dft", "known_error": "In our tests of r²SCAN on nine mostly stiff crystals without moments, the gap's dE/d ln V was on average 1.0 eV from the measured one and its dE/dP 7 meV per GPa, though a soft crystal's error per GPa can be many times that, and those tests say nothing of a magnet's slopes."}, "notes": ["The remaining notes are on the crystal's structure and ground state.", "The measured crystal that matches it was made under high pressure, and may be only metastable at normal pressure.", "In our tests on oxides, the gap in r²SCAN with a U missed measured ones by 0.5 eV on average, and was about as often too wide as too narrow.", "r²SCAN+U can choose the wrong magnetic order, or give one to a crystal that really has none."], "structure": {"cell": {"a": 4.628, "c": 14.55}, "sites": [["V", "6b", 0, 0, 0], ["B", "6a", 0, 0, 0.25], ["O", "18e", 0.2976, 0, 0.25]], "relaxed_in": "r²SCAN+U (U = 1 eV on V)", "starting_structure": "a measured one from the Crystallography Open Database"}, "values": {"gap_slope_with_pressure_meV_per_GPa": -6.7, "gap_slope_with_log_volume_eV": 1.32, "least_direct_gap_slope_with_log_volume_eV": 1.23, "log_moment_slope_with_log_volume": 0.15, "hydrostatic_bulk_modulus_GPa": 198}, "ground_state": {"method": "r²SCAN+U", "program": "dft", "energy_above_hull_meV_per_atom": 0, "band_gap_eV": 1.13, "magnetic_order": "ferromagnetic"}, "notes_on_the_results": {"notes": ["With 2% less and more volume (steps of 0.02 in ln V), and the shape and atoms relaxed, in the same magnetic order, the pressure changes by +4.13 and −3.79 GPa, which is a bulk modulus of 198 GPa. Each 1% of volume changes a by 0.23% and c by 0.54%.", "The r²SCAN+U gap changes by −28 meV when squeezed and by +25 meV when stretched, so dE/d ln V is 1.32 eV and dE/dP is −6.7 meV per GPa.", "The least direct gap changes by −25 meV when squeezed and by +24 meV when stretched, so its dE/d ln V is 1.23 eV and its dE/dP is −6.2 meV per GPa.", "The integral of the spin density's size, which is 0.42 μB per atom, changes by −0.28% when squeezed and by +0.31% when stretched, so d ln m/d ln V is 0.15. The net moment doesn't change."]}, "run_times": {"this_property": ["r²SCAN+U relaxation in a fixed cell, 5 runs (10 atoms, 448 k-points, spin-polarised): from 7 s (1 step) to 10 s (2 steps) on 16 vCPUs, summing to 40 s.", "r²SCAN+U single point with band energies, 3 runs (10 atoms, 448 k-points, bands at 30 k-points, spin-polarised): 13 to 14 s each on 4 vCPUs (AMD EPYC), summing to 41 s.", "Together these used 13 vCPU-minutes."]}}